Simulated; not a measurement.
{"formula": "RbNiFeF6", "space_group": "P312", "property": "refractive index and optical absorption", "method": {"name": "r²SCAN+U by independent particles, moved to HSE06's gap, without excitons, local fields, phonons or spin–orbit coupling", "program": "dft", "known_error": "We have no test on magnets, and in our tests on 54 other crystals with direct gaps over 1.2 eV, it missed the refractive index measured below the gap by 3% on average."}, "notes": ["In a magnet one shift for all transitions is crude, and those within an ion's own shell, which colour many such crystals, are missing.", "The onsets share the error of HSE06's gap. In our tests on 44 magnetic insulators of 3d metals, HSE06 missed the measured gap, mostly an edge of absorption, by 0.7 eV on average, and was usually too wide.", "Coordinates of k are in the reciprocal axes of the conventional cell.", "The remaining notes are on the crystal's structure and ground state.", "In our tests on five chlorides and bromides, the gap in r²SCAN with a U was up to 1.5 eV too narrow. We have tested no fluoride, whose gap may be several eV too narrow.", "r²SCAN+U can choose the wrong magnetic order, or give one to a crystal that really has none."], "caution": "The crystal's structure or ground state is in some doubt; see the notes after the results.", "structure": {"cell": {"a": 5.294, "c": 6.086}, "sites": [["Rb", "1a", 0, 0, 0], ["Ni", "1d", "1/3", "2/3", 0.5], ["Fe", "1f", "2/3", "1/3", 0.5], ["F", "6l", 0.3834, 0.009, 0.6782]], "relaxed_in": "r²SCAN+U (U = 2.4 eV on Ni and 2.5 eV on Fe)", "starting_structure": "a calculated one from the Alexandria database"}, "values": {"refractive_index_at_long_wavelengths": 1.45, "electronic_permittivity": 2.11, "refractive_index_at_589_nm": 1.47, "refractive_index_at_589_nm_by_polarisation": {"across c": 1.47, "along c": 1.45}, "birefringence_at_long_wavelengths": 0.023, "birefringence_at_589_nm": 0.026, "abbe_number": 49, "onset_of_direct_absorption_at_1_per_μm_eV": 4.82, "onset_above_band_gap_eV": 0.44, "onset_of_direct_absorption_at_10_per_μm_eV": 4.93, "direct_absorption_at_589_nm_per_μm": 0, "efficiency_of_an_ideal_solar_cell_0.5_μm_thick_by_direct_absorption_percent": 0.0}, "ground_state": {"method": "r²SCAN+U", "program": "dft", "energy_above_hull_meV_per_atom": 19, "magnetic_order": "ferrimagnetic", "kind_of_order_is_decided_in_this_method": false}, "notes_on_the_results": {"notes": ["Every transition is moved up by 1.23 eV, which makes the least direct gap 4.81 eV, as in HSE06. The band gap in HSE06 is 4.38 eV, and without a phonon or the flip of a spin nothing is absorbed between the two.", "The transition across r²SCAN+U's least direct gap, at a point near k = (0, 0, 0.1), is weak: its Kane energy 2|p|²/m is 0.11 eV, as a mean over polarisations (0.17 across c and 0.00 along c). That is summed over the 2 transitions within about 0.03 eV of the lowest. The first transition at that point whose mean Kane energy is 1 eV or more lies 2.88 eV higher.", "Some polarisation reaches 1 per μm at 4.81 eV, and at 4.91 eV all of them do, a spread of 0.09 eV. By axis, it is first reached at 4.81 eV across c and 4.91 eV along c.", "Up to 12 eV, the mean ε₂, smoothed by 0.1 eV, has 7 peaks, of which the lowest in energy and the most prominent are 0.37 at 5.0 eV, 1.1 at 6.6 eV, 1.4 at 7.6 eV and 1.8 at 9.5 eV.", "The remaining notes are on the crystal's structure and ground state.", "The magnetic order is undecided, since the lowest states are too close to rank with confidence."]}, "run_times": {"this_property": ["HSE06 single point with band energies (9 atoms, 48 k-points, bands at 5 k-points, spin-polarised): 31 s on 16 vCPUs (AMD EPYC).", "r²SCAN+U single point with independent-particle optics (9 atoms, 294 k-points, 85 bands, k·p interpolation between the k-points, spin-polarised): 97 s on 4 vCPUs (Intel Xeon).", "r²SCAN+U single point with independent-particle optics (9 atoms, 294 k-points, 1 k-point for the optics, 28 empty bands, spin-polarised): 70 s on 4 vCPUs (Intel Xeon).", "Together these used 19 vCPU-minutes."]}}